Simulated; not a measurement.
{"formula": "BeAl2O4", "space_group": "Pnma", "property": "relaxed structure and ground state", "method": {"name": "HSEsol", "program": "dft", "in_general": "The crystal is relaxed with density functional theory in a plane-wave PAW code, using HSEsol, a hybrid of PBEsol with a quarter of exact exchange at short range, with spin. DFT starts from a learned potential's guess (PET-MAD or PET-OMat) where that lies near the starting structure, and from the starting structure too where the guess goes far. A few collinear magnetic orders are tried wherever a moment survives, and the relaxation keeps the starting symmetry unless such an order lowers it. All this is at 0 K, for perfectly ordered crystals, without zero-point energy, spin–orbit coupling, a Hubbard U or long-range dispersion forces. Here r²SCAN relaxes each crystal first and searches its magnetic orders. HSEsol then relaxes it again on a coarser k-mesh, and its energy is corrected to the usual mesh by the change that r²SCAN shows between the two. In HSE06, where we tested it, that leaves an error of about 2 meV per atom in an insulator, and up to 20 in a metal. Where both functionals give a crystal no moments and a gap of over 0.15 eV, and r²SCAN shows that the coarser mesh displaces its structure, that is corrected in the same way.", "caveats": ["HSEsol keeps HSE06's screening length, which HSE06's authors chose partly by its agreement with 13 solids' measured band gaps, and this crystal may have been among them."]}, "values": {"volume_Å3_per_atom": 7.97, "density_g_per_cm3": 3.78, "formation_energy_eV_per_atom": -3.192, "band_gap_eV": 8.48, "least_direct_gap_eV": 8.48, "magnetic_order": "none"}, "structure": {"cell": {"a": 9.338, "b": 5.437, "c": 4.396}, "sites": [["Be", "4c", 0.0926, 0.25, 0.4324], ["Al", "4a", 0, 0, 0], ["Al", "4c", 0.2725, 0.25, 0.9947], ["O", "4c", 0.0903, 0.25, 0.7867], ["O", "4c", 0.4333, 0.25, 0.2408], ["O", "8d", 0.1634, 0.0157, 0.2562]], "relaxed_in": "HSEsol", "starting_structure": "a measured one from the Crystallography Open Database", "before_relaxation": {"space_group": "Pnma", "cell": {"a": 9.396, "b": 5.471, "c": 4.424}, "sites": [["Be", "4c", 0.0929, 0.25, 0.4333], ["Al", "4a", 0, 0, 0], ["Al", "4c", 0.2731, 0.25, 0.9949], ["O", "4c", 0.0901, 0.25, 0.7874], ["O", "4c", 0.433, 0.25, 0.2422], ["O", "8d", 0.1631, 0.0154, 0.2568]]}}, "measured": ["Measured at 298 K: a = 9.396 Å, b = 5.471 Å and c = 4.424 Å (Hazen and Finger, Physics and Chemistry of Minerals, 1987; COD 9005861). The relaxed volume is 1.9% smaller. In the measured cell, the relaxed fractional coordinates put every atom within 0.01 Å of its measured place."], "notes_on_the_results": {"notes": ["Relaxed BeAl₂O₄: space group Pnma, 28 atoms in the primitive cell, 7.97 Å³ per atom, 3.78 g/cm³", "Neighbours: Be has 4 O (1 at 1.56, 2 at 1.63 and 1 at 1.67 Å) [BeO₄ tetrahedron, angles 98 to 119°]. Al1 has 6 O (2 at 1.85, 2 at 1.88 and 2 at 1.90 Å) [AlO₆ octahedron, angles 83 to 97°]. Al2 has 6 O at 1.85 to 2.00 Å [AlO₆ octahedron, angles 79 to 100°]. O1 has 1 Be at 1.56 Å and 3 Al (2 at 1.85 and 1 at 1.93 Å). O2 has 1 Be at 1.67 Å and 3 Al (1 at 1.85 and 2 at 1.88 Å). O3 has 1 Be at 1.63 Å and 3 Al (1 at 1.88, 1 at 1.90 and 1 at 2.00 Å). The shortest Be–Al distance is 2.49 Å, Al–Al 2.72 Å and Be–Be 3.28 Å.", "Formation energy: −3.192 eV per atom, from hcp Be (space group P6_3/mmc), fcc Al (space group Fm-3m) and O₂ molecules.", "Magnetism: no moments.", "r²SCAN had relaxed the crystal to 8.13 Å³ per atom.", "Band gap (HSEsol): 8.48 eV, direct, at Γ. On this structure r²SCAN's gap is 7.59 eV, and direct."]}, "run_times": {"this_calculation": ["r²SCAN single point, 2 runs (28 atoms): 4 s (18 k-points) and 46 s (48 k-points, spin-polarised) on 4 vCPUs (Intel Xeon).", "r²SCAN single point, 2 runs (28 atoms, 180 k-points): 14 to 17 s each on 16 vCPUs (Intel Xeon).", "r²SCAN relaxation (28 atoms, 48 k-points, 4 steps): 27 s on 16 vCPUs (Intel Xeon).", "HSEsol relaxation (28 atoms, 18 k-points, 5 steps): 4.1 min on 16 vCPUs (Intel Xeon).", "r²SCAN single point with band energies (28 atoms, 48 k-points, bands at 86 k-points): 18 s on 16 vCPUs (Intel Xeon).", "r²SCAN single point with band energies (28 atoms, 48 k-points, bands at 4 k-points): 7 s on 4 vCPUs (Intel Xeon).", "HSEsol single point (28 atoms, 30 k-points): 97 s on 16 vCPUs (Intel Xeon).", "Together these used 1.9 vCPU-hours."]}}